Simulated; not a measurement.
{"film": "amorphous In–Ga–Zn oxide (In:Ga:Zn = 1:1:2)", "defect": "one N in place of an O", "series": "N atoms in place of O in amorphous In–Ga–Zn oxide (In:Ga:Zn = 1:1:2), from site to site", "method": "Plane-wave PAW DFT in our DFT code, at the one k-point (¼, ¼, ¼) and at the film's own fixed lattice. r²SCAN found the structures, with the middle of a smooth cutoff at 330 eV in the searches and then at 540 eV. HSE06, DD-PBE0 and HISS are single points at those structures, at 510 eV. DD-PBE0 has 1/ε∞ = 0.28 of exact exchange, by the film's calculated ε∞, and HISS is a double range-separated hybrid. An even number of electrons was relaxed without spin, and then tested for a lower magnetic state in r²SCAN, but not in the hybrids. \"HSE06, relaxed\" is no single point, but has each structure converged again in HSE06. At each charge DFT relaxed starting structures about the site. Where a first round of those gave a form of the wanted sort, with an even number of electrons, a learned potential proposed more. The lowest form of that sort was taken, which needn't be the lowest in the cell. Where hops were searched, it then settled, step by step, into any lower minimum that it reaches with its charge kept, either over less than 0.2 eV or, if that minimum is no hop away, by a way no higher than its lowest hop. The film wasn't annealed about it. At −1 it's the ion N³⁻ at the chosen O's site, or within 2.5 Å of it. At 0 that N has one hole, and at +1 it's bonded to a neighbouring O, wherever the two then lie. A lone N with two holes, or one that is bonded to several O, wasn't searched. A single hole counts as trapped if two atoms have at least 0.45 of its spin in r²SCAN, by Hirshfeld's moments. r²SCAN tends to spread a hole, and to distort the film too little about it. It may find none where a hybrid would, and the hybrids' single points may bind one too weakly. That, or a missed form, would make the correlation energy U too low. A formation energy has the Fermi level at the same method's conduction edge, counts N from ½N₂ and O from ½O₂ at rest, and has Kumagai and Oba's correction for a charge's images. A level (q/q′) is the Fermi level at which those charges' lowest forms tie. Unless they say otherwise, levels are counted from the same method's conduction edge in the perfect cell, with its atoms at rest, so a positive one is in the band. The valence edge is that cell's highest filled level, and a level under it means that the holes would rather be in the band. Two charges' forms may lie at different places, and what is calculated from both then includes the energy of that move. The edges are from a 2×2×2 mesh through Γ. Electrons that spread over more than a quarter of the atoms are the band's, and give no value. Atoms' charges and spins, lengths and harmonic wavenumbers are r²SCAN's, the last with all but the defect's own atoms held. A free energy adds the ideal gases, those atoms' modes and an O₂'s spin states, less the chosen O's three modes for each O of the film that those atoms include or replace, and no other change in the film's vibrations or edges. To see whether the glass itself had relaxed, each of r²SCAN's forms was undone and relaxed, which can miss a gain. A form one hop away wasn't, and may include one. It's the end of a hop that was recorded, and others may end lower. In, Ga and Zn count as bonded to O, F or N within 2.65, 2.35 and 2.5 Å, and to Cl within 0.35 more. Two anions are bonded within 2.1 Å, or 2.3 with Cl. A metal's count of O leaves out an added O₂. Its bond to O is broken or made if it passes that length by 0.15 Å on both sides. Coordinates are in Å from the middle of the defect's anions, or from the O that has most of a lone hole, as are a form's distances to the chosen site and to other forms. The film's change leaves out any atom that is added or taken out, with its bonds.", "film's_making": "The film is modelled by 8 cubic, periodic and stoichiometric cells of 162 atoms, with no surface and no hydrogen of their own. A learned potential cooled each from a melt, at 30 K/ps from 1,900 to 700 K, at no pressure. Most compositions were cooled more slowly, but those like this one then tend to crystallise. r²SCAN relaxed the cells to zero pressure, though a cube keeps a shear stress of about 1 GPa, and aged them: it put a vacancy (neutral, and +2) or a proton at each O, or a hydride beside each metal atom, relaxed, undid that and relaxed again, and kept any form that was over 0.04 eV lower with no O–O or metal–metal bond. A wider search can still find lower ones. A sputtered or ALD film isn't made so, and its structure may differ.", "known_errors": "At 30 sites of ten such defects in three compositions, r²SCAN's search was repeated with up to twice the starts and other random shakes. Of their 55 forms, 51 kept their energy within 0.05 eV. The other four differed by 0.3 to 0.5 eV (20 to 35% of r²SCAN's mean gap), two each way, so a search can miss a lower form. In cells four times as large, relaxed again in r²SCAN at the lower cutoff and with no new search, 55 formation energies moved by 0.13 eV, and 39 levels by 0.12 (root mean squares; both about 9% of that gap). Those of charged added O, of two holes and of two trapped electrons moved by up to 0.5. At the same structures, 16 r²SCAN levels differed in VASP by 0.04 eV, and 47 formation energies by 0.08 (root mean squares; 3 and 6% of that gap). From each method's conduction edge, 27 two-electron levels of added O, and of N, F or Cl in an O's place, lay on average 0.60 eV higher in r²SCAN than in the RPA with G₀W₀'s edge, and 0.42 higher in HSE06 (20 and 14% of G₀W₀'s gap). DD-PBE0's and HISS's differed from the RPA's by 2 and 4% of it (root mean squares).", "lab_check": "No energy or level of this defect in an amorphous film was compared with a measurement, so those and their trends with composition are unchecked. In crystals, the enthalpies of making Zn₃N₂, GaN and InN from their metals' oxides and N₂, with O₂ given off, were compared with measured ones, at 298 K and with r²SCAN's harmonic modes. HSE06's were 8% too low (0.39 eV for each N; a root mean square), which misses our bar of 0.2 eV, DD-PBE0's 8%, r²SCAN's 6% and HISS's 3%. HSE06's changes between metals were off by 22% of the measured changes, within our bar of 50%. In crystalline ZnO, the (0/−1) level's depth under the conduction edge was compared with a measured optical threshold. HSE06's was 45% too shallow (0.95 eV), which misses our bar of 0.3 eV, r²SCAN's 72%, DD-PBE0's 30% and HISS's 27%, though a threshold can overstate a level's depth. There HSE06 puts most of the neutral form's hole on N, as is observed. The level's change between oxides is unchecked. HSE06's gap of amorphous InGaZnO₄ is 21% under measured ones, and DD-PBE0's and HISS's are 8 to 9% over.", "cell": {"atoms": "In18 Ga18 Zn36 O90", "side_Å": 12.81, "film's_density_g/cm³": 5.67}, "site": "cell 1, site 132 (Ga2Zn), an O that was chosen at random, apart from its cell's others", "that_O_in_the_perfect_film": {"its_metals_(and_how_many_O_each_has)": "Ga at 1.79 Å (4 O), Ga at 1.85 Å (5 O), Zn at 1.94 Å (4 O)", "Bader_charge_e": -1.33, "electron's_potential_energy_over_the_mean_at_O_eV": -0.1, "atoms_within_3.5_Å_of_it_xyz": "O 0.00 0.00 0.00; Ga 0.20 1.73 -0.44; Ga 1.28 -1.32 -0.20; Zn -1.74 -0.74 0.47; O -0.05 -2.65 -0.21; O -1.60 0.01 2.28; O 1.62 -1.49 1.71; O 1.84 1.85 -1.32; O 1.43 -1.45 -2.20; O 0.15 2.84 0.99; O -2.92 0.42 -0.68; In 0.48 -0.37 2.99; O 3.06 -0.52 -0.35; O -0.93 2.48 -1.72; Zn -2.38 -0.08 -2.37; Zn 2.59 0.18 -2.16"}, "cell's_gap_eV": {"r²SCAN": 1.35, "HSE06": 2.51, "DD-PBE0": 3.5, "HISS": 3.42, "HSE06, relaxed": 2.56}, "calculated_static_permittivity_in_the_correction": 11.5, "charges": [{"charge": "+1", "starting_structures": "33", "it_is": "N bonded to an O", "bonds": ["O–N at 1.524 Å"], "its_anions": [{"atom": "O", "its_metals_(and_how_many_O_each_has)": "Zn at 2.22 Å (4 O), In at 2.23 Å (5 O), In at 2.35 Å (6 O)", "Bader_charge_e": -0.88}, {"atom": "N", "its_metals_(and_how_many_O_each_has)": "Ga at 1.85 Å (3 O), Ga at 1.94 Å (4 O), Zn at 1.97 Å (4 O)", "Bader_charge_e": -0.96}], "from_the_chosen_site_Å": 1.0, "film's_change": {"furthest_move": "Zn by 1.43 Å", "move_over_0.5_Å": "2 Zn and 2 O", "bonds_broken": "2 Zn–O", "bonds_made": "2 Zn–O"}, "atoms_within_3.5_Å_xyz": "O -0.29 0.02 0.70; N 0.29 -0.02 -0.70; Zn -1.27 -1.21 -0.86; Ga 0.59 1.70 -1.30; Ga 1.68 -1.35 -0.99; In 1.31 -0.41 2.19; In -0.86 2.18 1.44; O 2.20 -1.64 0.83; O 0.26 -2.68 -1.05; O 0.58 2.88 0.09; O -2.56 0.25 -1.60; O 0.66 1.46 2.76", "its_own_atoms'_wavenumbers_cm⁻¹": [836, 763, 502, 366, 312, 275], "highest_filled_Kohn–Sham_level,_where_it's_over_the_valence_edge_and_lies_at_the_defect,_from_the_conduction_edge_eV": {"r²SCAN": -1.06, "HSE06": -2.11, "DD-PBE0": -3.09, "HISS": -2.98, "HSE06, relaxed": -2.06}, "formation_energy_eV": {"r²SCAN": 5.13, "HSE06": 5.3, "DD-PBE0": 5.76, "HISS": 5.95, "HSE06, relaxed": 5.34}, "of_which_the_images'_correction_in_r²SCAN_eV": 0.11, "to_add_for_a_free_energy_eV": {"against": "1 bar of N₂ and 0.2 bar of O₂", "100 °C": -0.07}}, {"charge": "0", "starting_structures": "8, of which 1 shared their charge with a band, or had no bond to hold it", "its_anions": [{"atom": "N", "its_metals_(and_how_many_O_each_has)": "Ga at 1.85 Å (3 O), Ga at 1.90 Å (4 O), Zn at 1.91 Å (3 O)", "Bader_charge_e": -1.19, "spin": 0.73}], "atoms_with_at_least_0.1_of_the_hole's_spin": [{"atom": "N", "its_metals_(and_how_many_O_each_has)": "Ga at 1.85 Å (3 O), Ga at 1.90 Å (4 O), Zn at 1.91 Å (3 O)", "Bader_charge_e": -1.19, "spin": 0.73, "is_the_defect's_own_atom": true}], "from_the_chosen_site_Å": 0.23, "film's_change": {"furthest_move": "O by 0.41 Å"}, "atoms_within_3.5_Å_xyz": "N 0.00 0.00 0.00; Ga 0.29 1.80 -0.31; Ga 1.44 -1.25 -0.02; Zn -1.72 -0.52 0.65; O 0.40 -2.78 -0.08; O -1.44 0.17 2.45; O 1.74 -1.34 1.91; O 1.57 -1.34 -2.07; O 1.96 1.96 -1.17; O -2.92 0.58 -0.53; O 0.30 2.89 1.14; O -0.81 2.64 -1.56; Zn -2.30 0.03 -2.20; O 3.19 -0.42 -0.19; In 0.66 -0.23 3.25; Zn 2.71 0.29 -2.01", "formation_energy_eV": {"r²SCAN": 4.56, "HSE06": 4.65, "DD-PBE0": 4.65, "HISS": 4.67, "HSE06, relaxed": 4.65}}, {"charge": "−1", "starting_structures": "25", "it_is": "a nitride ion", "its_anions": [{"atom": "N", "its_metals_(and_how_many_O_each_has)": "Ga at 1.83 Å (3 O), Ga at 1.87 Å (3 O), Zn at 1.92 Å (3 O), In at 2.26 Å (4 O)", "Bader_charge_e": -1.62}], "from_the_chosen_site_Å": 0.37, "film's_change": {"furthest_move": "O by 0.71 Å", "move_over_0.5_Å": "2 O, 2 Zn and 1 In", "bonds_broken": "1 In–O and 1 Ga–O", "bonds_made": "3 Zn–O"}, "atoms_within_3.5_Å_xyz": "N 0.00 0.00 0.00; Ga 0.26 1.66 -0.73; Ga 1.09 -1.38 -0.61; Zn -1.81 -0.64 0.02; In 0.33 -0.51 2.18; O 1.86 -1.56 1.13; O -1.85 -0.57 2.02; O -0.07 -2.80 -0.67; O 0.14 3.01 0.51; O 1.88 1.85 -1.64; O -2.97 0.55 -1.01; O -0.95 2.22 -2.11; O 1.63 -1.40 -2.42; O 0.27 1.39 3.08; Zn -2.02 0.46 -2.70; In -1.21 2.49 2.01", "its_own_atoms'_wavenumbers_cm⁻¹": [792, 642, 433], "highest_filled_Kohn–Sham_level,_where_it's_over_the_valence_edge_and_lies_at_the_defect,_from_the_conduction_edge_eV": {"HSE06": -2.07, "DD-PBE0": -3.05, "HISS": -2.9, "HSE06, relaxed": -2.12}, "formation_energy_eV": {"r²SCAN": 3.78, "HSE06": 3.52, "DD-PBE0": 3.15, "HISS": 3.43, "HSE06, relaxed": 3.5}, "of_which_the_images'_correction_in_r²SCAN_eV": 0.1, "to_add_for_a_free_energy_eV": {"against": "1 bar of N₂ and 0.2 bar of O₂", "100 °C": -0.04}}], "between_the_charges'_forms_in_r²SCAN_Å": {"+1 and 0": 1.1, "+1 and −1": 0.6, "0 and −1": 0.5}, "levels_from_the_conduction_edge_eV": {"(+1/−1)": {"r²SCAN": -0.67, "HSE06": -0.89, "DD-PBE0": -1.31, "HISS": -1.26, "HSE06, relaxed": -0.92}, "(+1/0)": {"r²SCAN": -0.57, "HSE06": -0.66, "DD-PBE0": -1.12, "HISS": -1.28, "HSE06, relaxed": -0.68}, "(0/−1)": {"r²SCAN": -0.78, "HSE06": -1.12, "DD-PBE0": -1.5, "HISS": -1.24, "HSE06, relaxed": -1.16}}, "those_levels_over_the_valence_edge_eV": {"(+1/−1)": {"r²SCAN": 0.68, "HSE06": 1.62, "DD-PBE0": 2.19, "HISS": 2.16, "HSE06, relaxed": 1.64}, "(+1/0)": {"r²SCAN": 0.78, "HSE06": 1.85, "DD-PBE0": 2.39, "HISS": 2.14, "HSE06, relaxed": 1.88}, "(0/−1)": {"r²SCAN": 0.57, "HSE06": 1.38, "DD-PBE0": 2.0, "HISS": 2.18, "HSE06, relaxed": 1.41}}, "correlation_energy_U,_the_second_electron's_level_less_the_first's_eV": {"r²SCAN": -0.21, "HSE06": -0.47, "DD-PBE0": -0.39, "HISS": 0.04, "HSE06, relaxed": -0.47}, "stablest_of_these_charges_at_the_conduction_edge,_before_any_hop": {"r²SCAN": "−1", "HSE06": "−1", "DD-PBE0": "−1", "HISS": "−1", "HSE06, relaxed": "−1"}, "those_methods_agree_on_it": true, "formation_energy_of_this_site's_bare_vacancy,_before_any_settling_elsewhere,_by_charge_eV": {"+2": {"r²SCAN": 3.03, "HSE06": 3.35, "DD-PBE0": 4.29, "HISS": 4.65}, "0": {"r²SCAN": 3.34, "HSE06": 3.24, "DD-PBE0": 3.34, "HISS": 3.87, "HSE06, relaxed": 3.23}}, "energy_of_filling_it_from_½N₂,_with_electrons_at_the_conduction_edge_eV": {"from charge 0 to −1": {"r²SCAN": 0.44, "HSE06": 0.29, "DD-PBE0": -0.2, "HISS": -0.44, "HSE06, relaxed": 0.26}, "from charge +2 to −1": {"r²SCAN": 0.76, "HSE06": 0.17, "DD-PBE0": -1.15, "HISS": -1.22}}, "note_on_the_runs": "A run of rough relaxations has up to four, with the time of all and the steps of the longest.", "run_times": ["rough r²SCAN relaxations of a search, in our DFT code, 39 runs (162 atoms): 100 to 2,773 s each on 4 vCPUs (AMD EPYC, Intel Xeon).", "relaxations with a learned potential, and not DFT, 2 runs (162 atoms): 4 to 6 s each on one shared H100.", "r²SCAN relaxation and single point, in our DFT code, 4 runs (162 atoms): 252 to 641 s each on 8 vCPUs (Intel Xeon).", "single points in HSE06, DD-PBE0, HISS, with the search for lower states, in our DFT code, 3 runs (162 atoms): 55 to 104 s each on one H100.", "HSE06 relaxation and single point, in our DFT code, 3 runs (162 atoms): 22 to 51 s each on one H100.", "r²SCAN force constants by finite differences, in our DFT code, 3 runs (162 atoms): 236 to 667 s each on 8 vCPUs (AMD EPYC, Intel Xeon).", "the molecule N₂ in each method, with its modes, in our DFT code (2 atoms): 185 s on 8 vCPUs (Intel Xeon).", "the molecule O₂ in each method, in our DFT code (2 atoms): 54 s on one H200.", "rough r²SCAN relaxations of a search, in our DFT code (162 atoms): 8 s on one H200.", "r²SCAN relaxation and single point, in our DFT code (162 atoms): 14 s on one H200.", "single points in HSE06, DD-PBE0, HISS, with the search for lower states, in our DFT code (162 atoms): 40 s on one H200.", "HSE06 relaxation and single point, in our DFT code (162 atoms): 21 s on one H200.", "single points in r²SCAN, HSE06, DD-PBE0, HISS, with the search for lower states, in our DFT code (162 atoms): 114 s on one H200.", "single points in HSE06, with the search for lower states, in our DFT code (162 atoms): 39 s on one H200."]}